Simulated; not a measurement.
{"formula": "Ni5InTe", "space_group": "P4/mmm", "property": "relaxed structure and formation energy", "method": {"name": "r²SCAN", "program": "dft", "known_error": "On alloys and other crystals with few anions or none in our tests, it missed measured formation enthalpies by 0.05 eV per atom and volumes by 1.5% on average. Its competing phases and elements may have used any of our builds. Put on one zero, their energies agreed within 0.13 meV per atom in nine of ten, but about one magnetic run in fifty ended in another state."}, "notes": ["A learned potential took the relaxation's first steps, and DFT finished it. No distortion of lower symmetry was looked for, except any that an order of spins or orbitals brings, so the crystal may be unstable against one.", "The values with spin–orbit coupling rest on a further run, with no atom moved. All the others leave it out.", "The hull is built from a list of measured and predicted phases of these elements, in the same method. Most of those were relaxed by a learned potential and then loosely by DFT, which in a few left the potential's cell as it was.", "In our tests the cohesive energies of 22 transition metals missed by 0.4 eV per atom on average, and a compound carries its elements' errors in proportion.", "The states at the Fermi level are averaged over about 0.1 eV.", "A label such as Ni1 counts that element's sites, in the structure's order.", "Our list of phases has no other structure of this formula, so none was compared."], "structure": {"cell": {"a": 3.731, "c": 7.025}, "sites": [["Ni", "1a", 0, 0, 0], ["Ni", "4i", 0, 0.5, 0.2592], ["In", "1c", 0.5, 0.5, 0], ["Te", "1b", 0, 0, 0.5]], "relaxed_in": "r²SCAN", "before_relaxation": {"source": "a calculated one from the Alexandria database", "space_group": "P4/mmm", "cell": {"a": 3.762, "c": 7.129}, "sites": [["Ni", "1a", 0, 0, 0], ["Ni", "4i", 0, 0.5, 0.2601], ["In", "1c", 0.5, 0.5, 0], ["Te", "1b", 0, 0, 0.5]]}}, "values": {"formation_energy_eV_per_atom": -0.024, "energy_above_hull_meV_per_atom": 113, "cohesive_energy_eV_per_atom": 4.01, "band_gap_eV": 0.0, "states_at_fermi_level_per_eV_per_atom": 0.59, "unenhanced_sommerfeld_coefficient_mJ_per_K2_per_mol_of_atoms": 1.39, "density_g_per_cm3": 9.1, "volume_Å3_per_atom": 13.97, "magnetic_order": "none", "formation_energy_with_spin_orbit_eV_per_atom": -0.021, "band_gap_with_spin_orbit_eV": 0.0, "states_at_fermi_level_with_spin_orbit_per_eV_per_atom": 0.6, "dimensions_of_bonding": 3, "is_polar": false, "nearest_neighbours_Å": {"Ni–Te": 2.52, "Ni–In": 2.61, "Ni–Ni": 2.61}, "neighbours": {"Ni1": "8 Ni at 2.61 Å and 4 In at 2.64 Å [cuboctahedron]", "Ni2": "2 Te at 2.52 Å, 6 Ni (2 at 2.61 and 4 at 2.64 Å) and 2 In at 2.61 Å", "In": "12 Ni (8 at 2.61 and 4 at 2.64 Å) [cuboctahedron]", "Te": "8 Ni at 2.52 Å [distorted TeNi₈ cube]"}, "shortest_distances_of_other_pairs_Å": {"In–In": 3.73}, "lowest_mixture_of_other_formulas": [{"formula": "Ni", "share_of_atoms": 0.714}, {"formula": "InTe", "space_group": "P6_3/mmc", "share_of_atoms": 0.286, "formation_energy_eV_per_atom": -0.48, "structure_is_by_analogy": true}], "energy_above_that_mixture_meV_per_atom": 113}, "notes_on_the_results": {"notes": ["The formation energy is relative to ferromagnetic fcc Ni, tetragonal In and trigonal Te.", "No lower state came from starting with parallel spins. The first, coarse run had moments, which died in the relaxation."]}, "run_times": {"relaxation_and_ground_state": ["The learned potential PET-OMat, first guess at the structure, which DFT may not use (7 atoms): 9 s on 4 vCPUs (AMD EPYC).", "r²SCAN single point, 5 runs (7 atoms): from 7 s (384 k-points, light settings) to 15 s (968 k-points) on 4 vCPUs (AMD EPYC), summing to 60 s.", "r²SCAN relaxation, 2 runs (7 atoms, 384 k-points, spin-polarised): 10 s (5 steps) and 11 s (6 steps) on 16 vCPUs (AMD EPYC).", "r²SCAN single point with band energies (7 atoms, 432 k-points, bands at 214 k-points): 21 s on 4 vCPUs (AMD EPYC).", "r²SCAN single point with density of states (7 atoms, 216 k-points, 1,728-point k-mesh for the density of states): 17 s on 4 vCPUs (AMD EPYC).", "r²SCAN+SOC single point with density of states (7 atoms, 216 k-points, 1,728-point k-mesh for the density of states): 16 s on 16 vCPUs (AMD EPYC).", "Together these used 17 vCPU-minutes."]}}